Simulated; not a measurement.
{"formula": "VFeAlC", "space_group": "P-3m1", "property": "magnetic ground state among collinear orders", "method": {"name": "r²SCAN", "program": "dft", "known_error": "On metals of V to Ni other than oxides and halides in our tests, it told rightly whether a magnet has a net moment or is an antiferromagnet in 82 of 96, made strong magnets' net moments 14% too large on average, and gave moments to 13 of 22 that have no magnetic order. Its competing phases and elements may have used any of our builds. Put on one zero, their energies agreed within 0.13 meV per atom in nine of ten, but about one magnetic run in fifty ended in another state."}, "notes": ["The moments are spins alone, and a site's is that within a sphere whose radius is about 0.4 of its atom's shortest bond.", "A label such as C2 counts that element's sites, in the structure's order.", "r²SCAN puts the magnetic metals Cr, Fe and Co too low in energy beside many of their compounds, so one that has been made can seem unstable, most of all where that element is among its competing phases.", "Plain r²SCAN's moments in the antiferromagnetic metals that we tested were about right where the measured ones are large, but 1 to 2 μB too high where those are about 2 μB or less. Plain r²SCAN also gives moments, small or large, to many metals that have no magnetic order."], "caution": "Some of these results are doubtful; see the notes after them.", "values": {"magnetic_order": "antiferromagnetic", "kind_of_order_is_decided_in_this_method": false, "net_moment_μB_per_formula_unit": 0.0, "site_moments_μB": {"V": [0.13, -0.13], "Fe": [1.69, -1.69], "C2": [0.09, -0.09]}, "list_of_orders": [{"order": "the ground state's order (spins opposed in none of the Fe–Fe pairs at 2.65 Å, none at 3.89 Å and all at 10.81 Å)", "energy_meV_per_magnetic_atom": -3.4}, {"order": "parallel spins", "energy_meV_per_magnetic_atom": 0}, {"order": "spins opposed in 1/6 of the Fe–Fe pairs at 2.65 Å, half at 3.89 Å and 5/6 at 10.81 Å", "energy_meV_per_magnetic_atom": 17.6}, {"order": "spins opposed in 2/3 of the Fe–Fe pairs at 2.65 Å, none at 3.89 Å and 1/3 at 10.81 Å", "energy_meV_per_magnetic_atom": 58}, {"order": "spins opposed in all of the Fe–Fe pairs at 2.65 Å, all at 3.89 Å and all at 10.81 Å", "energy_meV_per_magnetic_atom": 91}]}, "structure": {"cell": {"a": 2.849, "c": 12.759}, "sites": [["V", "2d", "1/3", "2/3", 0.0895], ["Fe", "2d", "1/3", "2/3", 0.4187], ["Al", "2d", "1/3", "2/3", 0.7421], ["C", "1a", 0, 0, 0], ["C", "1b", 0, 0, 0.5]], "relaxed_in": "r²SCAN", "starting_structure": "a guess, made by putting other elements into a known structure and scaling its cell"}, "ground_state": {"method": "r²SCAN", "program": "dft", "energy_above_hull_meV_per_atom": 166}, "notes_on_the_results": {"notes": ["By their coarse meshes of k-points, the list's energies can be several meV off.", "The magnetic order is undecided, since the lowest states are too close to rank with confidence. One of them has a net moment of 1.9 μB per formula unit, and the values are for another. Spins are parallel out to 10.27 Å, and opposed in all of the Fe–Fe pairs at 10.81 Å and in none at 10.98 Å. The spins form (001) layers 2.1 to 10.7 Å apart, two up and two down.", "This is the lowest state found from 17 collinear starts. The list's distances and energies, per Fe, are from rougher runs with fewer k-points, on the structure relaxed from parallel spins. With the full k-points, and relaxed only where that promised a gain, this state lies 3.2 meV per Fe below parallel spins. Relaxing this order promised next to no gain, so its structure is the one to which the parallel start relaxed. The list leaves out further states, from +64 up."]}}